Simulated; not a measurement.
{"formula": "Sr4IrZn", "space_group": "C2/c", "property": "Mössbauer parameters", "of": {"nucleus": "193Ir"}, "method": {"name": "r²SCAN", "program": "dft", "known_error": "These runs use's own PAW data, which differ from the ground state's."}, "notes": ["Spin–orbit coupling is left out, which can move the gradients at and beside Ir. In our tests it moved some heavy elements' by next to nothing, and Bi's in Bi₂Se₃ by over half."], "structure": {"cell": {"a": 9.885, "b": 14.449, "c": 6.907, "beta": 121.22}, "sites": [["Sr", "8f", 0.1143, 0.1676, 0.0833], ["Sr", "8f", 0.2143, 0.4372, 0.2906], ["Ir", "4e", 0, 0.0005, 0.25], ["Zn", "4e", 0, 0.6358, 0.25]], "relaxed_in": "r²SCAN", "starting_structure": "a guess, made by putting other elements into a known structure and scaling its cell"}, "values": {"sites": {"Ir": {"isomer_shift_mm_per_s": 1.79, "quadrupole_splitting_mm_per_s": -2.77, "Vzz_1e21_V_per_m2": -17.9, "asymmetry": 0.02, "Vzz_axis": "along c (towards a neighbouring Ir)"}}}, "ground_state": {"method": "r²SCAN", "program": "dft", "energy_above_hull_meV_per_atom": 86, "magnetic_order": "none", "kind_of_order_is_decided_in_this_method": false}, "notes_on_the_results": {"notes": ["The parameters are for atoms at rest. Velocities are for the γ ray of 73 keV. The splitting has the sign of eQVzz, for the ground level's tabulated quadrupole moment Q of +751 mb (Stone, IAEA, INDC(NDS)-0833, 2021).", "At Ir, a coarser mesh of k-points changes the quadrupole splitting by 0.14 mm/s.", "By Löwdin's projections in the DFT code, Ir's d orbitals hold 8.31 electrons, and dxy + dx²−y² − (dxz + dyz)/2 − dz² is +0.11, with z along the axis of Vzz. These counts move charge from anions to cations, so they compare only between sites with like neighbours, and to about 0.03 electron. A positive imbalance makes Vzz more positive, but uneven p orbitals, which aren't counted, often outweigh it.", "The isomer shift is against Ir metal, from the density at the nucleus by a straight line that is fitted to the measured shifts of 7 sites. So few sites make the known error itself unsure, and five of them are complex ions, which we calculated in salts of our own choice."]}, "run_times": {"this_property": ["r²SCAN single point with electric field gradients (12 atoms, 480 k-points): 3.9 min on 4 vCPUs (Intel Xeon).", "r²SCAN single point with electric field gradients on a coarser k-mesh as a check (12 atoms, 224 k-points): 2.0 min on 4 vCPUs (Intel Xeon).", "r²SCAN single point (12 atoms, 224 k-points): 21 s on 16 vCPUs (AMD EPYC).", "Together these used 29 vCPU-minutes."]}}